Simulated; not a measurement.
{"formula": "C17H11ClO2", "space_group": "P2_1", "property": "relaxed structure and formation energy", "method": {"name": "r²SCAN+rVV10", "program": "dft", "known_error": "On molecular and organic crystals with hydrogen in our tests, none with a Hubbard U, it put 14 formation energies 0.1 eV per atom below their measured enthalpies, and made volumes 5% too small, on average. Its competing phases and elements may have used any of our builds. Put on one zero, their energies agreed within 0.13 meV per atom in nine of ten, but about one magnetic run in fifty ended in another state."}, "notes": ["The hull is built from a list of measured and predicted phases of these elements, in the same method. Most of those were relaxed by a learned potential and then loosely by DFT, which in a few left the potential's cell as it was.", "The formation energy leaves out zero-point energy, which matters with so much hydrogen.", "The cohesive energy is relative to free atoms, and not to free molecules.", "An organic compound can lie far above the hull and still keep, since its bonds change only over high barriers.", "The groups are judged by their atoms' distances, and leave out bonds to metals.", "A label such as C1 counts that element's sites, in the structure's order.", "The formation energy is relative to graphite, H₂ molecules, O₂ molecules and Cl₂ molecules.", "Our list of phases has no other structure of this formula, so none was compared.", "In a crystal of molecules, the gap in r²SCAN+rVV10 was typically 35 to 45% narrower than by G₀W₀ in our tests."], "values": {"formation_energy_eV_per_atom": -0.069, "energy_above_hull_meV_per_atom": 255, "cohesive_energy_eV_per_atom": 5.35, "band_gap_eV": 2.33, "gap_is_direct": false, "least_direct_gap_eV": 2.4, "density_g_per_cm3": 1.47, "volume_Å3_per_atom": 10.32, "magnetic_order": "none", "covalent_groups_of_non_metals_per_formula_unit": {"C17H11ClO2": 1}, "dimensions_of_bonding": 0, "is_polar": true, "nearest_neighbours_Å": {"C–H": 1.08, "C–O": 1.22, "C–C": 1.34, "C–Cl": 1.73}, "neighbours": {"C1, C2, C3, C4, C5, C6, C7, C8, C11, C15 and C17": "1 H at 1.08 Å and 2 C at 1.34 to 1.43 Å (C–C–C 107 to 125°)", "C9 and C12": "3 C at 1.40 to 1.47 Å", "C10 and C14": "1 O at 1.37 to 1.38 Å and 2 C at 1.37 to 1.43 Å", "C13": "1 O at 1.22 Å and 2 C at 1.47 and 1.51 Å", "C16": "2 C at 1.34 and 1.51 Å (129° apart) and 1 Cl at 1.73 Å", "H1, H2, H3, H4, H5, H6, H7, H8, H9, H10 and H11": "1 C at 1.08 Å", "O1": "2 C at 1.37 and 1.38 Å (106° apart)", "O2": "1 C at 1.22 Å", "Cl": "1 C at 1.73 Å"}, "lowest_mixture_of_other_formulas": [{"formula": "C", "share_of_atoms": 0.5}, {"formula": "CH4", "space_group": "I-43m", "share_of_atoms": 0.242, "formation_energy_eV_per_atom": -0.258, "structure_is_from": "the Materials Project"}, {"formula": "(H3O)Cl·2H2O", "space_group": "Cc", "share_of_atoms": 0.177, "formation_energy_eV_per_atom": -1.036, "structure_is_from": "the Materials Project"}, {"formula": "(H3O)Cl", "space_group": "R3m", "share_of_atoms": 0.081, "formation_energy_eV_per_atom": -0.969, "structure_is_from": "the Materials Project"}], "energy_above_that_mixture_meV_per_atom": 255}, "structure": {"cell": {"a": 8.019, "b": 5.908, "c": 13.503, "beta": 89.76}, "sites": [["C", "2a", 0.027, 0, 0.0864], ["C", "2a", 0.0684, 0.0892, 0.8292], ["C", "2a", 0.0985, 0.6318, 0.1512], ["C", "2a", 0.1073, 0.337, 0.3953], ["C", "2a", 0.1395, 0.4614, 0.8912], ["C", "2a", 0.1464, 0.8364, 0.1086], ["C", "2a", 0.1473, 0.3463, 0.4954], ["C", "2a", 0.153, 0.1515, 0.3363], ["C", "2a", 0.188, 0.2552, 0.8489], ["C", "2a", 0.2349, 0.1637, 0.5321], ["C", "2a", 0.2393, 0.9683, 0.375], ["C", "2a", 0.281, 0.9737, 0.4755], ["C", "2a", 0.3654, 0.2198, 0.8245], ["C", "2a", 0.3685, 0.9331, 0.632], ["C", "2a", 0.367, 0.827, 0.542], ["C", "2a", 0.4277, -0.0182, 0.809], ["C", "2a", 0.4345, 0.8614, 0.725], ["H", "2a", 0.0644, 0.1583, 0.0523], ["H", "2a", 0.0398, 0.477, 0.3626], ["H", "2a", 0.1068, 0.9289, 0.7972], ["H", "2a", 0.112, 0.4882, 0.5417], ["H", "2a", 0.1196, 0.1502, 0.2587], ["H", "2a", 0.192, 0.5056, 0.1685], ["H", "2a", 0.2342, 0.587, 0.9071], ["H", "2a", 0.2771, 0.8686, 0.0937], ["H", "2a", 0.2746, 0.8265, 0.3284], ["H", "2a", 0.4199, 0.663, 0.5265], ["H", "2a", 0.4919, 0.6954, 0.7259], ["O", "2a", 0.289, 0.14, 0.6274], ["O", "2a", 0.4663, 0.3738, 0.8217], ["Cl", "2a", 0.5086, 0.8769, 0.9188]], "relaxed_in": "r²SCAN+rVV10", "before_relaxation": {"source": "a measured one from the Crystallography Open Database", "space_group": "P2_1", "cell": {"a": 8.087, "b": 6.124, "c": 13.998, "beta": 91.49}, "sites": [["C", "2a", 0.0302, 0, 0.0921], ["C", "2a", 0.0617, 0.1053, 0.8297], ["C", "2a", 0.1019, 0.6469, 0.1508], ["C", "2a", 0.118, 0.324, 0.3998], ["C", "2a", 0.1327, 0.4634, 0.8866], ["C", "2a", 0.1473, 0.8411, 0.1113], ["C", "2a", 0.1523, 0.3377, 0.4968], ["C", "2a", 0.1668, 0.1471, 0.3472], ["C", "2a", 0.1799, 0.266, 0.8469], ["C", "2a", 0.2376, 0.1646, 0.5364], ["C", "2a", 0.25, 0.9732, 0.3878], ["C", "2a", 0.2867, 0.9808, 0.4858], ["C", "2a", 0.3555, 0.2321, 0.8236], ["C", "2a", 0.3654, 0.9459, 0.6395], ["C", "2a", 0.3679, 0.8432, 0.5546], ["C", "2a", 0.4184, 0.0016, 0.8119], ["C", "2a", 0.4264, 0.8834, 0.7333], ["H", "2a", 0.0612, 0.1317, 0.0648], ["H", "2a", 0.0606, 0.437, 0.3694], ["H", "2a", 0.0924, 0.9705, 0.8052], ["H", "2a", 0.1197, 0.4568, 0.533], ["H", "2a", 0.1426, 0.1449, 0.2819], ["H", "2a", 0.1818, 0.5416, 0.1646], ["H", "2a", 0.2114, 0.5712, 0.8988], ["H", "2a", 0.2575, 0.8663, 0.0974], ["H", "2a", 0.2809, 0.8542, 0.3511], ["H", "2a", 0.4141, 0.7071, 0.5429], ["H", "2a", 0.4761, 0.7469, 0.739], ["O", "2a", 0.2858, 0.146, 0.6312], ["O", "2a", 0.4527, 0.3801, 0.817], ["Cl", "2a", 0.4931, 0.9011, 0.9203]]}}, "measured": ["Measured at an unlisted temperature: a = 8.087 Å, b = 6.124 Å, c = 13.998 Å and β = 91.49° (Chehal et al., Organic & biomolecular chemistry, 2018; COD 7156063). The relaxed volume is 7.7% smaller. In the measured cell, the relaxed fractional coordinates put every atom but H within 0.21 Å of its measured place, and every H within 0.38 Å. A measured place of H is often rough, above all where it was found with X-rays, which hardly see H and put it too near the atom that it is bonded to."], "notes_on_the_results": {"notes": ["DFT reaches this structure both by itself and after a learned potential has taken the relaxation's first steps. No distortion of lower symmetry was looked for, except any that an order of spins or orbitals brings, so the crystal may be unstable against one.", "Its volume ends 8% smaller than in the measured structure from which it began. The calculation leaves out thermal and zero-point expansion.", "The strongest bonds, judged by their lengths, form separate C₁₇H₁₁O₂Cl groups, and the shortest contact between those is H–O at 2.31 Å. Between atoms other than H it is C–O at 3.17 Å.", "No moments survive from a start with parallel spins.", "The band gap is indirect, from a point near k = (0.5, 0.21, 0) to the zone-boundary point k = (0, 0.5, 0.5). The least direct gap lies at a point near k = (0.25, 0.4, 0). Here k is in the reciprocal axes of the conventional cell."]}, "run_times": {"relaxation_and_ground_state": ["The learned potential PET-MAD, first guess at the structure, which DFT may not use (62 atoms): 60 s on 4 vCPUs (AMD EPYC).", "r²SCAN+rVV10 single point, 2 runs (62 atoms, 18 k-points, spin-polarised): 21 to 25 s each on 16 vCPUs (AMD EPYC).", "r²SCAN+rVV10 relaxation, 4 runs (62 atoms): from 19 s (12 k-points, 5 steps) to 72 s (12 k-points, 11 steps) on 16 vCPUs, summing to 2.6 min.", "r²SCAN+rVV10 single point with band energies, 3 runs (62 atoms, 18 k-points): from 16 s (bands at 10 k-points) to 29 s (bands at 39 k-points) on 16 vCPUs (AMD EPYC), summing to 63 s.", "Together these used 75 vCPU-minutes."]}}